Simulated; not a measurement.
{"formula": "CuNb2O6", "space_group": "Pbcn", "property": "a calculation that gave no result", "of": {"calculation": "a core-hole calculation", "settings": {"element": "Cu", "functional": "hse06"}}, "method": {"name": "a core-hole calculation in HSE06, for the crystal as relaxed in r²SCAN", "program": "dft"}, "notes": ["The remaining notes are on the crystal's structure and ground state.", "r²SCAN can choose the wrong magnetic order, or give one to a crystal that really has none."], "caution": "The crystal's structure or ground state is in some doubt; see the notes after the results.", "structure": {"cell": {"a": 14.132, "b": 5.605, "c": 5.138}, "sites": [["Cu", "4c", 0, 0.1693, 0.25], ["Nb", "8d", 0.1594, 0.3152, 0.7106], ["O", "8d", 0.0843, 0.0901, 0.8448], ["O", "8d", 0.0919, 0.399, 0.3917], ["O", "8d", 0.2408, 0.3688, 0.0366]], "relaxed_in": "r²SCAN", "starting_structure": "a measured one from the Crystallography Open Database"}, "ground_state": {"method": "r²SCAN", "program": "dft", "energy_above_hull_meV_per_atom": 6, "magnetic_order": "antiferromagnetic"}, "notes_on_the_results": {"notes": ["The supercell needed more memory than a run is given here.", "The remaining notes are on the crystal's structure and ground state.", "Without a U, the gap in r²SCAN of a compound with moments on an open d shell can be several times too narrow."]}, "run_times": {"this_calculation": ["HSE06 single point (36 atoms, 24 k-points, spin-polarised): 2.6 min on 16 vCPUs (AMD EPYC).", "PBEsol+U DFPT permittivity and Born charges with their ground state (36 atoms, 50 k-points, 72-point k-mesh for the field's response in a reduced basis, spin-polarised): 13 min on 16 vCPUs (AMD EPYC).", "pydefect, image-charge correction: 2 s on 4 vCPUs (AMD EPYC).", "HSE06 ΔSCF core-level binding energy from a ground state and a core-hole run, out of memory (144 atoms, 6 k-points, spin-polarised): 31 s on 32 vCPUs (AMD EPYC).", "Together these used 4.4 vCPU-hours."]}}